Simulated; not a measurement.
{"formula": "NiRuSe4", "space_group": "P2_1/c", "property": "effective masses", "method": {"name": "r²SCAN without spin–orbit coupling or phonons, as the bare bands' conductivity masses, averaged over each edge's carriers at 300 K", "program": "The DFT code and BoltzTraP2 26.3.1", "known_error": "Our tests don't cover masses that fail their checks, or that are from a gap under 0.1 eV."}, "notes": ["Carrier masses, by BoltzTraP2 on the DFT code's bands in r²SCAN without spin–orbit coupling, whose gap is 0.05 eV. They are averaged over the carriers in all of a band edge's valleys at 300 K, with one relaxation time. Below, k is in the reciprocal axes of the conventional cell. The figures in these notes are only a guide, and aren't given as values.", "The remaining notes are on the crystal's structure and ground state.", "r²SCAN's large moments can open a gap in a chalcogenide or pnictide of Fe, Co or Ni that is really a metal, as FeSe is, though a real gap may also be over twice as wide.", "r²SCAN can choose the wrong magnetic order, or give one to a crystal that really has none."], "caution": "Some of these results are doubtful; see the notes after them.", "structure": {"cell": {"a": 6.002, "b": 6.006, "c": 6.004, "beta": 90.21}, "sites": [["Ni", "2a", 0, 0, 0], ["Ru", "2d", 0.5, 0, 0.5], ["Se", "4e", 0.1194, 0.115, 0.3866], ["Se", "4e", 0.3871, 0.6204, 0.3789]], "relaxed_in": "r²SCAN", "starting_structure": "a calculated one, made by putting other elements into a structure from the Materials Project or the Crystallography Open Database and relaxing it with the learned potential PET-OMat"}, "values": {"electron_mass_mₑ": null, "hole_mass_mₑ": null}, "ground_state": {"method": "r²SCAN", "program": "dft", "energy_above_hull_meV_per_atom": 8, "magnetic_order": "antiferromagnetic"}, "notes_on_the_results": {"notes": ["Electrons, whose edge lies at Γ: 0.36 mₑ at 7° from a, 0.38 along b and 0.44 at 7° from the normal to the ab plane, with a harmonic mean of 0.39. Their density-of-states mass, with all bands and valleys, is 0.38 mₑ. At the edge's own wavevector, the next band of its spin lies 0.57 eV higher. Among the states within 0.1 eV of the edge, that vertical distance falls to about 0.47 eV.", "Holes, whose edge lies at the zone-boundary point k = (0, 0.5, 0): 0.67 mₑ along b, 0.83 at 19° from the normal to the ab plane and 1.30 at 19° from a, with a harmonic mean of 0.87. Their density-of-states mass, with all bands and valleys, is 1.32 mₑ. At the edge's own wavevector, the next band of its spin lies 0.84 eV lower. Among the states within 0.1 eV of the edge, that vertical distance falls to about 0.66 eV.", "With a gap under 0.1 eV the masses are unsure, since a slight error in the levels could close it, or change a light mass greatly."]}, "run_times": {"this_property": ["r²SCAN single point with band energies, 5 runs (12 atoms, 180 k-points, spin-polarised): from 34 s (bands at 126 k-points) to 46 s (bands at 283 k-points) on 16 vCPUs (AMD EPYC), summing to 3.3 min.", "BoltzTraP2, band interpolation and Boltzmann transport (12 atoms, 6 bands, 632 irreducible k-points): 10 s on 4 vCPUs (Intel Xeon).", "Together these used 54 vCPU-minutes."]}}